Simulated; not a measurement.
{"formula": "BaIrZn2Ge", "space_group": "P4/mmm", "property": "relaxed structure and formation energy", "method": {"name": "r²SCAN", "program": "dft", "known_error": "On alloys and other crystals with few anions or none in our tests, it missed measured formation enthalpies by 0.05 eV per atom and volumes by 1.5% on average. Its competing phases and elements may have used any of our builds. Put on one zero, their energies agreed within 0.13 meV per atom in nine of ten, but about one magnetic run in fifty ended in another state."}, "notes": ["A learned potential took the relaxation's first steps, and DFT finished it. No distortion of lower symmetry was looked for, except any that an order of spins or orbitals brings, so the crystal may be unstable against one.", "The values with spin–orbit coupling rest on a further run, with no atom moved. All the others leave it out.", "The hull is built from a list of measured and predicted phases of these elements, in the same method. Most of those were relaxed by a learned potential and then loosely by DFT, which in a few left the potential's cell as it was.", "In our tests the cohesive energies of 22 transition metals missed by 0.4 eV per atom on average, and a compound carries its elements' errors in proportion.", "The states at the Fermi level are averaged over about 0.1 eV.", "The formation energy is relative to bcc Ba, fcc Ir, hcp Zn and diamond Ge.", "Our list of phases has no other structure of this formula, so none was compared."], "structure": {"cell": {"a": 4.902, "c": 4.727}, "sites": [["Ba", "1a", 0, 0, 0], ["Ir", "1d", 0.5, 0.5, 0.5], ["Zn", "2e", 0, 0.5, 0.5], ["Ge", "1c", 0.5, 0.5, 0]], "relaxed_in": "r²SCAN", "before_relaxation": {"source": "a calculated one from the Alexandria database", "space_group": "P4/mmm", "cell": {"a": 4.954, "c": 4.772}, "sites": [["Ba", "1a", 0, 0, 0], ["Ir", "1d", 0.5, 0.5, 0.5], ["Zn", "2e", 0, 0.5, 0.5], ["Ge", "1c", 0.5, 0.5, 0]]}}, "values": {"formation_energy_eV_per_atom": -0.438, "energy_above_hull_meV_per_atom": 71, "cohesive_energy_eV_per_atom": 3.63, "band_gap_eV": 0.0, "states_at_fermi_level_per_eV_per_atom": 0.54, "unenhanced_sommerfeld_coefficient_mJ_per_K2_per_mol_of_atoms": 1.28, "density_g_per_cm3": 7.79, "volume_Å3_per_atom": 22.72, "magnetic_order": "none", "formation_energy_with_spin_orbit_eV_per_atom": -0.434, "band_gap_with_spin_orbit_eV": 0.0, "states_at_fermi_level_with_spin_orbit_per_eV_per_atom": 0.57, "dimensions_of_bonding": 3, "is_polar": false, "nearest_neighbours_Å": {"Ir–Ge": 2.36, "Ir–Zn": 2.45, "Ba–Zn": 3.4}, "neighbours": {"Ba": "8 Zn at 3.40 Å and 4 Ge at 3.47 Å [cuboctahedron]", "Ir": "2 Ge at 2.36 Å and 4 Zn at 2.45 Å", "Zn": "2 Ir at 2.45 Å (180° apart), 4 Ba at 3.40 Å and 4 Ge at 3.40 Å", "Ge": "2 Ir at 2.36 Å (180° apart), 8 Zn at 3.40 Å and 4 Ba at 3.47 Å"}, "shortest_distances_of_other_pairs_Å": {"Zn–Zn": 3.47}, "lowest_mixture_of_other_formulas": [{"formula": "BaZnGe", "space_group": "P6_3/mmc", "share_of_atoms": 0.339, "formation_energy_eV_per_atom": -0.596, "structure_is_from": "the Materials Project"}, {"formula": "Ir4Zn9", "space_group": "I4/mmm", "share_of_atoms": 0.226, "formation_energy_eV_per_atom": -0.305, "structure_is_from": "our own calculations"}, {"formula": "BaIr2Ge2", "space_group": "P2_1/c", "share_of_atoms": 0.217, "formation_energy_eV_per_atom": -0.701, "structure_is_by_analogy": true}, {"formula": "BaIrZn3", "space_group": "Imma", "share_of_atoms": 0.217, "formation_energy_eV_per_atom": -0.393, "structure_is_from": "OQMD"}], "energy_above_that_mixture_meV_per_atom": 71}, "notes_on_the_results": {"notes": ["No lower state came from starting with parallel or opposed spins."]}, "run_times": {"relaxation_and_ground_state": ["The learned potential PET-MAD, first guess at the structure, which DFT may not use (5 atoms): 14 s on 4 vCPUs (AMD EPYC).", "r²SCAN single point, 11 runs: from 7 s (5 atoms, 250 k-points, light settings) to 19 s (10 atoms, 144 k-points, spin-polarised, light settings) on 4 vCPUs (AMD EPYC), summing to 1.9 min.", "r²SCAN relaxation (5 atoms, 320 k-points, 4 steps): 10 s on 4 vCPUs (AMD EPYC).", "r²SCAN single point with band energies (5 atoms, 384 k-points, bands at 193 k-points): 13 s on 4 vCPUs (AMD EPYC).", "r²SCAN single point with density of states (5 atoms, 250 k-points, 2,000-point k-mesh for the density of states): 20 s on 4 vCPUs (AMD EPYC).", "r²SCAN+SOC single point with density of states (5 atoms, 250 k-points, 2,000-point k-mesh for the density of states): 16 s on 16 vCPUs (AMD EPYC).", "Together these used 16 vCPU-minutes."]}}